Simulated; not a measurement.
{"formula": "RbNiScCl6", "space_group": "P312", "property": "band gap", "method": {"name": "HSE06, without phonons or spin–orbit coupling", "program": "dft", "known_error": "In our tests on 44 magnetic insulators of 3d metals, HSE06 missed the measured gap, mostly an edge of absorption, by 0.7 eV on average, and was usually too wide."}, "notes": ["The least direct gap is taken within one spin.", "HSE06's band edges were sought on its k-mesh, at points where the ground state's bands lie at or near their edges, and where its own levels pointed to a narrower gap. So a place that symmetry doesn't fix is usually taken from those bands, and is only rough.", "Excitations within a partly filled d shell can absorb light far below this gap.", "Coordinates of k are in the reciprocal axes of the conventional cell.", "The remaining notes are on the crystal's structure and ground state.", "r²SCAN+U+rVV10 can choose the wrong magnetic order, or give one to a crystal that really has none."], "caution": "The crystal's structure or ground state is in some doubt; see the notes after the results.", "structure": {"cell": {"a": 6.332, "c": 7.289}, "sites": [["Rb", "1a", 0, 0, 0], ["Ni", "1d", "1/3", "2/3", 0.5], ["Sc", "1f", "2/3", "1/3", 0.5], ["Cl", "6l", 0.0085, 0.371, 0.6921]], "relaxed_in": "r²SCAN+U+rVV10 (U = 2.4 eV on Ni)", "starting_structure": "a calculated one from the Alexandria database"}, "values": {"band_gap_eV": 4.59, "gap_type": "between opposite spins", "valence_top_at": "near k = (0, 0, 0.17)", "conduction_bottom_at": "near k = (0.67, −0.33, 0.33)", "least_direct_gap_eV": 4.92, "least_direct_gap_at": "near k = (0.64, −0.32, 0.04)", "sizes_of_the_largest_moments_within_atomic_spheres_μB": {"Ni": 1.7}}, "ground_state": {"method": "r²SCAN+U+rVV10", "program": "dft", "energy_above_hull_meV_per_atom": 35, "band_gap_eV": 3.54, "magnetic_order": "ferromagnetic", "kind_of_order_is_decided_in_this_method": false}, "notes_on_the_results": {"notes": ["The valence top is in the majority spin, and the conduction bottom in the other.", "The remaining notes are on the crystal's structure and ground state.", "The magnetic order is undecided, since the lowest states are too close to rank with confidence."]}, "run_times": {"this_property": ["HSE06 single point with band energies (9 atoms, 3×3×3 k-mesh, bands at 6 k-points, spin-polarised): 1.8 min on 16 vCPUs (Intel Xeon)."]}}